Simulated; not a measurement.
{"series": "Substitutes for Te, and its vacancy, at the perfect screw dislocation (shuffle set) in CdTe", "what_changes": "the defect", "about": "These values are gathered from the members' own records, and the series may have further members that aren't given here. A pair of members is compared in the methods that have both. The methods disagree on it if two put it in opposite orders, each by more than any stated margin, and it's otherwise too close to tell if one is within that margin. Signs are counted likewise. A percentage is null where the mean size is within the margin. Agreement between methods doesn't show that they're right.", "quantities": [{"quantity": "the binding energy at the best place found, with the Fermi level at mid-gap unless a note says otherwise, in eV (positive for attraction)", "methods_and_checks": ["Plane-wave PAW DFT, on periodic arrays of dislocations 1 to 4 nm apart. r²SCAN relaxed the structures, and the other methods are single points. This kind of calculation missed its small check against measurements. In Si, r²SCAN binds neutral O 44% and neutral B 90% more strongly than measured, and neutral Au 53% more weakly, though measurements average over sites. A weaker check of sites, mostly against images of nitride alloys, passed with 9 of 10: in eight cases in GaN, AlN and diamond (four from one experiment) r²SCAN puts the solute on the observed side of the core, as its size alone would, and in GaN it picks the dislocation that gathers more Al, but not the one that gathers more Mg. Binding energies in other hosts, and the charge levels, are unchecked."], "members": [{"member": "vacancy", "note": "Its charge is +2 at the core and +2 in the perfect crystal. Its record lists doubts.", "r²SCAN": 0.86, "HSE06": 0.97, "dielectric-dependent r²SCAN hybrid": 0.97}, {"member": "N", "note": "Its charge is −1 at the core and −1 in the perfect crystal.", "r²SCAN": 0.22, "HSE06": 0.31, "dielectric-dependent r²SCAN hybrid": 0.31}, {"member": "O", "note": "Its record lists doubts.", "r²SCAN": 0.56, "HSE06": 0.76, "dielectric-dependent r²SCAN hybrid": 0.71}, {"member": "F", "note": "Its charge is +1 at the core and +1 in the perfect crystal.", "r²SCAN": 0.87, "HSE06": 0.82, "dielectric-dependent r²SCAN hybrid": 0.88}, {"member": "P", "note": "Its charge is +1 at the core and −1 in the perfect crystal. Its record lists doubts.", "r²SCAN": -0.16, "HSE06": 0.31, "dielectric-dependent r²SCAN hybrid": 0.06}, {"member": "S", "note": "Its record lists doubts.", "r²SCAN": 0.0, "HSE06": 0.0, "dielectric-dependent r²SCAN hybrid": 0.01}, {"member": "Cl", "note": "Its charge is +1 at the core and +1 in the perfect crystal.", "r²SCAN": 0.6, "HSE06": 0.66, "dielectric-dependent r²SCAN hybrid": 0.66}, {"member": "As", "note": "Its charge is −1 at the core and −1 in the perfect crystal.", "r²SCAN": 0.08, "HSE06": 0.11, "dielectric-dependent r²SCAN hybrid": 0.1}, {"member": "Se", "note": "Its record lists doubts.", "r²SCAN": 0.01, "HSE06": 0.01, "dielectric-dependent r²SCAN hybrid": 0.01}, {"member": "Sb", "note": "Its charge is +1 at the core and −1 in the perfect crystal. Its record lists doubts.", "r²SCAN": 0.17, "HSE06": 0.62, "dielectric-dependent r²SCAN hybrid": 0.38}], "agreement": {"margin": 0.03, "all methods": {"on_each_member's_sign": {"agree": 7, "disagree": 1, "too_close_to_tell": 2}, "on_each_pair's_order": {"agree": 37, "disagree": 5, "too_close_to_tell": 3}}, "HSE06 against r²SCAN": {"on_each_member's_sign": {"agree": 7, "disagree": 1, "too_close_to_tell": 2}, "on_each_pair's_order": {"agree": 37, "disagree": 5, "too_close_to_tell": 3}, "mean_difference": 0.136, "mean_absolute_difference_as_percent_of_the_mean_size": 41.4, "mean_absolute_difference_in_changes_between_members_as_percent_of_their_mean_size": 46.1}, "dielectric-dependent r²SCAN hybrid against r²SCAN": {"on_each_member's_sign": {"agree": 7, "disagree": 1, "too_close_to_tell": 2}, "on_each_pair's_order": {"agree": 39, "disagree": 4, "too_close_to_tell": 2}, "mean_difference": 0.088, "mean_absolute_difference_as_percent_of_the_mean_size": 24.9, "mean_absolute_difference_in_changes_between_members_as_percent_of_their_mean_size": 22.2}}}]}